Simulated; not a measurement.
{"formula": "Ti8C4Bi", "space_group": "C2/m", "property": "Bader charges", "method": {"name": "r²SCAN, with Bader's analysis of the density", "program": "our DFT code", "known_error": "In our tests on over 100 crystals, our DFT code's and VASP's mean charges of an element differed by 0.01 e in the median, and by about 0.3 e at most, in perchlorates, where our DFT code's match a calculation with all the electrons."}, "notes": ["Sites are numbered by element in the order of the structure's list, and are given only where an element's atoms differ by 0.05 e or more.", "A Bader charge is not an oxidation state: in a salt it's usually smaller, and in an alloy it also counts how the atoms share the space.", "Our own script averages the atoms' charges, and gives any maximum of the density on a bond between two like atoms of a non-metal or metalloid to those atoms.", "Electrons between the atoms, as in an electride, count as an atom's unless the density has a maximum there.", "The values leave out spin–orbit coupling."], "structure": {"cell": {"a": 14.824, "b": 3.138, "c": 10.098, "beta": 129.77}, "sites": [["Ti", "4i", 0.0387, 0, 0.7233], ["Ti", "4i", 0.2894, 0, 0.9261], ["Ti", "4i", 0.3316, 0, 0.6524], ["Ti", "4i", 0.369, 0, 0.4104], ["C", "4i", 0.1481, 0, 0.4646], ["C", "4i", 0.333, 0, 0.1696], ["Bi", "2a", 0, 0, 0]], "relaxed_in": "r²SCAN", "starting_structure": "a calculated one from the Alexandria database"}, "values": {"mean_charges_e": {"Ti": 1.27, "C": -2.24, "Bi": -1.21}, "charges_of_unlike_sites_e": {"Ti1": 1.29, "Ti2": 1.35, "Ti3": 1.33, "Ti4": 1.13}, "mean_basin_volumes_Å3": {"Ti": 11.4, "C": 14.3, "Bi": 32.1}}, "ground_state": {"method": "r²SCAN", "program": "our DFT code", "energy_above_hull_meV_per_atom": 25, "magnetic_order": "none"}, "run_times": {"this_property": ["Our DFT code, r²SCAN single point with Bader charges (13 atoms, 540 k-points): 14 s on 16 vCPUs (AMD EPYC)."]}}